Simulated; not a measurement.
{"title": "H₂(g) + CH₃* → H* + CH₄(g), at a surface In atom on InN(10-10)", "sort": "exchange with a surface group", "process": "epitaxy on InN from the vapour, or its doping, pretreatment or contamination", "equation": "H₂(g) + CH₃* → H* + CH₄(g)", "surface": "InN(10-10): the unreconstructed m-plane. It is clean but for the reacting site. The site is two bonded surface atoms (In and N), of which the first bears CH₃ and the second H. The step takes place at the first of those two atoms. In the equation, * marks a group on the surface.", "molecules": ["hydrogen"], "series": [{"series": "exchange with a surface group, as the crystal changes (reaction: H₂(g) + CH₃* → H* + CH₄(g); face: (10-10); cover of the other sites: none; other atom's group: H)", "what_changes": "the crystal", "here": "InN, at a surface In atom"}, {"series": "exchange with a surface group, as the reaction changes (crystal: InN; face: (10-10); cover of the other sites: none; other atom's group: H; at a surface In atom)", "what_changes": "the reaction", "here": "H₂(g) + CH₃* → H* + CH₄(g)"}, {"series": "exchange with a surface group, as the face changes (reaction: H₂(g) + CH₃* → H* + CH₄(g); crystal: InN; cover of the other sites: none; other atom's group: H; at a surface In atom)", "what_changes": "the face", "here": "(10-10)"}], "method": {"slab": "The slab has 6 atomic layers, and was built at the bulk's r²SCAN+rVV10 lattice constants. Its lowest two layers are held, as is the underside's ending of H. The top's reconstruction and cover were chosen, and weren't tested against others. For this record DFT relaxed all but the 48 held atoms of the slab's 117 (In₄₈CH₂₀N₄₈), in a periodic cell of 14.15 by 11.41 Å at 90° (1.61 nm²) that is 25 Å high.", "dft": "Plane-wave PAW DFT in our DFT code, with a cutoff of 510 eV (around which the plane waves fade out), a 2×2 mesh of k-points shifted from Γ by 0.5 and 0.5 of a step, Gaussian smearing of 0.02 eV and a dipole correction. Each gas is one molecule in a box, at the same cutoff. Structures were converged on r²SCAN+rVV10's own forces, to 0.03 eV/Å unless a doubt says otherwise, by our optimiser, in which a learned potential only chooses the next point. Each energy is then a single point with a search for lower electronic states, magnetic ones included. The values in HSE06-D3(BJ), rev-vdW-DF2 and RPBE are such single points on r²SCAN+rVV10's structures, and not those methods' own minima or saddles. RPBE has no dispersion term, so can put a state that dispersion binds, as it does a large adsorbed molecule, far too high.", "search": "Paths were searched with the potential PET-MAD (PET-MAD-S 1.6, learned from r²SCAN without spin), with D3(BJ) added. From 1 choice of reacting atoms it relaxed 98 poses with the bonds half made, tried to climb from 4 of them to saddles, and drove the bonds from 10 other starts, and found 14 paths, repeats included. One of the lowest paths was then tried in DFT. Each saddle has a negative curvature in DFT, and was followed down on both sides. A lower path, or another reaction altogether, may exist. Any barrier between the gas and the path's start wasn't searched for in DFT.", "zero_point_terms": "They are harmonic, from the vibrations of 11 atoms at and around the reacting bonds, with all the others held. Each is for r²SCAN+rVV10's own states, and needn't suit a method whose value is between others.", "warnings": "The optimiser's points go through the program's interface for dynamics, which can warn of a trajectory's energy whenever the search jumps to an unrelated structure. A real change of electronic state at a given structure shows against its single point, and is then listed as a doubt."}, "known_errors": ["This sort of step hasn't been checked against measurements. Where 17 of our saddles' energies from the gas were set against experiments, mostly for small molecules on silicon and metals, r²SCAN+rVV10 was off by 0.38 eV on average (70% of their mean size), and too low in 16. On the same structures the error was 0.30 eV (55%) in rev-vdW-DF2, 0.28 eV (51%) in RPBE.", "In 94 random steps of this kind, a second search with two to four times the tries found a path more than 0.1 eV lower, or one with no barrier, in 6, where barriers averaged 1.0 eV. Six slower ones hadn't ended, and neither search can find a mechanism that wasn't among its routes.", "On our structures, mostly of non-metals, VASP's single points repeated 133 of r²SCAN+rVV10's barriers to 0.008 eV on average (1% of their mean size), and 159 reaction energies to 0.012 eV (1%). A finer k-mesh moved such values by under 0.01 eV on average (under 1%), and by 0.17 eV at most.", "Energies are electronic ones, extrapolated to no smearing, with no zero-point, thermal or entropy terms and no spin–orbit coupling. They hold for this slab and coverage, and the slab's size wasn't varied for this case."], "reacting_bonds": {"site_and_mechanism": "the molecule's H atom bonds to the surface group's C atom, and the rest of the molecule stays on the surface", "bonds_to_form": ["H119–C114"], "bonds_to_break": ["H118–H119", "In2–C114"], "pairs_that_the_search_drew_together": ["H118–In2"]}, "outcome": "One saddle was found on the path.", "values": [{"quantity": "barrier", "definition": "The energy of the saddle less that of the path's start.", "eV": {"r²SCAN+rVV10": 1.05, "HSE06-D3(BJ)": 1.14, "rev-vdW-DF2": 1.1, "RPBE": 1.18}, "agreement": "The slab's 3 methods with dispersion span 0.09 eV, or 9% of r²SCAN+rVV10's value.", "zero_point_term_to_add_eV": {"r²SCAN+rVV10": -0.03}}, {"quantity": "saddle's energy from the gas", "definition": "The energy of the saddle less that of the reactants apart. It's negative where the saddle lies below the gas's level.", "eV": {"r²SCAN+rVV10": 0.9, "HSE06-D3(BJ)": 0.96, "rev-vdW-DF2": 1.0, "RPBE": 1.24}, "agreement": "The slab's 3 methods with dispersion agree on the sign, and span 0.10 eV, or 11% of r²SCAN+rVV10's value. RPBE, without dispersion, has the same sign as r²SCAN+rVV10.", "zero_point_term_to_add_eV": {"r²SCAN+rVV10": 0.07}}, {"quantity": "reverse barrier", "definition": "The energy of the saddle less that of the path's end.", "eV": {"r²SCAN+rVV10": 1.15, "HSE06-D3(BJ)": 1.2, "rev-vdW-DF2": 1.13, "RPBE": 1.2}, "agreement": "The slab's 3 methods with dispersion span 0.07 eV, or 6% of r²SCAN+rVV10's value.", "zero_point_term_to_add_eV": {"r²SCAN+rVV10": -0.1}}, {"quantity": "largest rise", "definition": "Each method's own largest rise from one state to a later one, between the reactants and the products, among the states that it calculated. In r²SCAN+rVV10 it's from the path's start to the saddle.", "eV": {"r²SCAN+rVV10": 1.05, "HSE06-D3(BJ)": 1.14, "rev-vdW-DF2": 1.1, "RPBE": 1.24}, "agreement": "The slab's 3 methods with dispersion span 0.09 eV, or 9% of r²SCAN+rVV10's value.", "zero_point_term_to_add_eV": {"r²SCAN+rVV10": -0.03}}, {"quantity": "adsorption energy", "definition": "The energy of the path's start less that of the reactants apart. It's negative where the gas binds, before it reacts. Only places near the reacting sites were searched.", "eV": {"r²SCAN+rVV10": -0.16, "HSE06-D3(BJ)": -0.19, "rev-vdW-DF2": -0.1, "RPBE": 0.05}, "agreement": "The slab's 3 methods with dispersion agree on the sign, and span 0.09 eV, or 56% of r²SCAN+rVV10's value. RPBE, without dispersion, has the opposite sign to r²SCAN+rVV10.", "zero_point_term_to_add_eV": {"r²SCAN+rVV10": 0.09}}, {"quantity": "reaction energy", "definition": "The energy of the products apart less that of the reactants apart. It's negative where the step releases energy. The surface after was relaxed from this path's end, and may not be in its lowest form.", "eV": {"r²SCAN+rVV10": 0.1, "HSE06-D3(BJ)": 0.12, "rev-vdW-DF2": 0.1, "RPBE": -0.07}, "agreement": "The slab's 3 methods with dispersion agree on the sign, and span 0.02 eV. RPBE, without dispersion, has the opposite sign to r²SCAN+rVV10.", "zero_point_term_to_add_eV": {"r²SCAN+rVV10": 0.13}}, {"quantity": "reaction energy to the lowest product found", "definition": "The same equation's energy, to the lowest product of a separate search over sites and conformers, which a learned potential proposed and DFT relaxed. No path to that product was calculated. This case's series take this value. In it In1 is bonded to N5, N22 and N21; In2 is bonded to H118, N23, N22 and N6; H118 is bonded to In2.", "eV": {"r²SCAN+rVV10": -0.38, "HSE06-D3(BJ)": -0.39, "rev-vdW-DF2": -0.34, "RPBE": -0.51}, "agreement": "The slab's 3 methods with dispersion agree on the sign, and span 0.05 eV, or 13% of r²SCAN+rVV10's value. RPBE, without dispersion, has the same sign as r²SCAN+rVV10."}, {"quantity": "reaction energy before anything leaves", "definition": "The energy of the path's end less that of the reactants apart.", "eV": {"r²SCAN+rVV10": -0.25, "HSE06-D3(BJ)": -0.25, "rev-vdW-DF2": -0.13, "RPBE": 0.04}, "agreement": "The slab's 3 methods with dispersion agree on the sign, and span 0.12 eV, or 48% of r²SCAN+rVV10's value. RPBE, without dispersion, has the opposite sign to r²SCAN+rVV10.", "zero_point_term_to_add_eV": {"r²SCAN+rVV10": 0.17}}, {"quantity": "desorption energy of what leaves", "definition": "The energy of the products apart less that of the path's end. It includes the surface's relaxation afterwards, and no barrier to it was searched for.", "eV": {"r²SCAN+rVV10": 0.35, "HSE06-D3(BJ)": 0.37, "rev-vdW-DF2": 0.24, "RPBE": -0.1}, "agreement": "The slab's 3 methods with dispersion agree on the sign, and span 0.13 eV, or 37% of r²SCAN+rVV10's value. RPBE, without dispersion, has the opposite sign to r²SCAN+rVV10.", "zero_point_term_to_add_eV": {"r²SCAN+rVV10": -0.04}}], "rate_constants": {"about": "log₁₀ of rates in s⁻¹ over one saddle at one site, by harmonic transition-state theory. Each takes its method's energies, and r²SCAN+rVV10's quantum vibrations of the atoms that the zero-point terms cover, with those under 50 cm⁻¹ raised to that. The spread is that of the methods with dispersion. It isn't the whole error, since tunnelling, other paths, anharmonic motion and the other atoms' entropy are left out. None is given where a barrier is too low for the theory, or from a molecule that the method binds by under 3kT. They haven't been checked against measurements, and aren't rates of growth or etching.", "tables": [{"of": "From the gas over the saddle. It's for a free site and an ideal gas at 1 Torr, and holds while adsorbed molecules mostly desorb again. None is given where they would mostly fill the site.", "rates": [{"celsius": 400, "log10_per_second": {"r²SCAN+rVV10": -3.6, "HSE06-D3(BJ)": -4.0, "rev-vdW-DF2": -4.3, "RPBE": -6.1}, "spread_in_decades": 0.7}, {"celsius": 550, "log10_per_second": {"r²SCAN+rVV10": -2.4, "HSE06-D3(BJ)": -2.7, "rev-vdW-DF2": -3.0, "RPBE": -4.4}, "spread_in_decades": 0.6}, {"celsius": 700, "log10_per_second": {"r²SCAN+rVV10": -1.5, "HSE06-D3(BJ)": -1.8, "rev-vdW-DF2": -2.0, "RPBE": -3.2}, "spread_in_decades": 0.5}]}, {"of": "Backwards from the path's end over the saddle. The molecule can desorb instead, so this doesn't rank gases by how readily they react.", "rates": [{"celsius": 400, "log10_per_second": {"r²SCAN+rVV10": 3.8, "HSE06-D3(BJ)": 3.4, "rev-vdW-DF2": 3.9, "RPBE": null}, "spread_in_decades": 0.5}, {"celsius": 550, "log10_per_second": {"r²SCAN+rVV10": 5.2, "HSE06-D3(BJ)": 4.9, "rev-vdW-DF2": null, "RPBE": null}}, {"celsius": 700, "log10_per_second": {"r²SCAN+rVV10": 6.2, "HSE06-D3(BJ)": 5.9, "rev-vdW-DF2": null, "RPBE": null}}]}]}, "states": {"about": "All of these are r²SCAN+rVV10's, unless a key names another method. An atom's number is its place in the cell, and a bonded neighbour is any atom within about 1.3 times the sum of the covalent radii, which at a saddle can be a mere contact. Energies count from the surface before the step, with any arriving gas far away. An imaginary wavenumber is from DFT's curvature along a direction that the optimiser's model gave, so its size is a lower limit. Stiff vibrations are the harmonic ones above 1300 cm⁻¹, of the atoms around the reacting bonds alone. A slab's gap and edges are those of the whole thin slab at its k-points, surface states and underside included, so they aren't the material's own. Those points omit Γ, so they can overstate even the slab's gap, and serve only to compare states. Where a molecule has no bound empty level, its LUMO is a state of its box. The dipole is the whole cell's, and is positive where its positive end is on top.", "in_order": [{"state": "the surface before the step", "is": "a minimum", "lengths_Å": {"In2–C114": 2.16}, "stiff_vibrations_per_cm": [1446, 1448, 3033, 3122, 3127, 3430], "bonded_neighbours_Å": {"In2": "C114 2.16, N22 2.19, N23 2.19, N6 2.20", "C114": "H116 1.09, H117 1.09, H115 1.09, In2 2.16"}, "bader_charges_e": {"In2": 1.48, "C114": -0.37}, "gap_eV": {"r²SCAN+rVV10": 1.22, "HSE06-D3(BJ)": 1.84}, "band_edges_from_the_vacuum_eV": {"r²SCAN+rVV10": {"highest_filled": -5.35, "lowest_empty": -4.13}, "HSE06-D3(BJ)": {"highest_filled": -5.7, "lowest_empty": -3.86}}, "dipole_e_Å": 0.57}, {"state": "the arriving gas", "is": "a molecule of H₂", "lengths_Å": {"H118–H119": 0.74}, "stiff_vibrations_per_cm": [4431], "bonded_neighbours_Å": {"H118": "H119 0.74", "H119": "H118 0.74"}, "bader_charges_e": {"H118": 0.0, "H119": 0.0}, "homo_lumo_gap_eV": {"r²SCAN+rVV10": 10.91, "HSE06-D3(BJ)": 11.48}}, {"state": "the path's start", "is": "a minimum", "energy_eV": -0.16, "lengths_Å": {"H119–C114": 3.55, "H118–H119": 0.76, "In2–C114": 2.16, "H118–In2": 4.16}, "stiff_vibrations_per_cm": [1444, 1453, 3030, 3116, 3133, 3430, 4118], "bonded_neighbours_Å": {"In2": "C114 2.16, N23 2.18, N22 2.19, N6 2.20", "C114": "H115 1.09, H116 1.09, H117 1.09, In2 2.16", "H118": "H119 0.76", "H119": "H118 0.76"}, "bader_charges_e": {"In2": 1.48, "C114": -0.37, "H118": 0.07, "H119": -0.07, "sum over the atoms from the gas": 0.0}, "gap_eV": {"r²SCAN+rVV10": 1.25, "HSE06-D3(BJ)": 1.87}, "dipole_e_Å": 0.63}, {"state": "the saddle", "is": "a saddle", "energy_eV": 0.9, "lengths_Å": {"H119–C114": 1.45, "H118–H119": 1.01, "In2–C114": 2.35, "H118–In2": 3.08}, "angles_deg": {"H118–H119–C114": 161, "In2–C114–H119": 72}, "imaginary_wavenumber_per_cm": 1075, "stiff_vibrations_per_cm": [1400, 1458, 1483, 1516, 2926, 3061, 3140, 3438], "bonded_neighbours_Å": {"In2": "N23 2.12, N22 2.14, N6 2.16, C114 2.35", "C114": "H115 1.09, H116 1.09, H117 1.10, In2 2.35", "H118": "In3 1.93", "H119": "none"}, "bader_charges_e": {"In2": 1.56, "C114": -0.4, "H118": -0.34, "H119": 0.23}, "gap_eV": {"r²SCAN+rVV10": 1.12, "HSE06-D3(BJ)": 1.75}, "dipole_e_Å": 0.74, "other_bonds_since_the_reactants": "In3–H118 formed"}, {"state": "the path's end", "is": "a minimum", "energy_eV": -0.25, "lengths_Å": {"H119–C114": 1.09, "H118–H119": 2.68, "In2–C114": 2.82, "H118–In2": 4.07}, "bonded_neighbours_Å": {"In2": "N23 2.07, N22 2.09, N6 2.13", "C114": "H116 1.09, H117 1.09, H119 1.09, H115 1.10", "H118": "In3 1.73", "H119": "C114 1.09"}, "bader_charges_e": {"In2": 1.53, "C114": -0.1, "H118": -0.36, "H119": 0.01}, "gap_eV": {"r²SCAN+rVV10": 0.94, "HSE06-D3(BJ)": 1.55}, "dipole_e_Å": 0.73, "other_bonds_since_the_reactants": "In3–H118 formed"}, {"state": "the surface after the step", "is": "a minimum", "lengths_Å": {"H118–In2": 4.11}, "stiff_vibrations_per_cm": [1744, 3452], "bonded_neighbours_Å": {"In2": "N23 2.06, N22 2.09, N6 2.12", "H118": "In3 1.73"}, "bader_charges_e": {"In2": 1.48, "H118": -0.35}, "gap_eV": {"r²SCAN+rVV10": 0.92, "HSE06-D3(BJ)": 1.52}, "band_edges_from_the_vacuum_eV": {"r²SCAN+rVV10": {"highest_filled": -5.1, "lowest_empty": -4.19}, "HSE06-D3(BJ)": {"highest_filled": -5.44, "lowest_empty": -3.92}}, "dipole_e_Å": 0.54, "other_bonds_since_the_reactants": "In3–H118 formed"}, {"state": "the leaving gas", "is": "a molecule of CH₄", "lengths_Å": {"H119–C114": 1.09}, "bonded_neighbours_Å": {"C114": "H117 1.09, H115 1.09, H116 1.09, H119 1.09", "H119": "C114 1.09"}, "bader_charges_e": {"C114": 0.02, "H119": 0.0}, "homo_lumo_gap_eV": {"r²SCAN+rVV10": 9.74, "HSE06-D3(BJ)": 10.18}}]}, "structures": {"about": "Positions in Å of the reacting groups and the atoms that hold them, with the vacuum along +z. The slab is periodic in its plane, so two bonded atoms may be printed a cell apart. The minima and saddles are r²SCAN+rVV10's.", "the path's start": "In2 5.31 2.76 14.98; In3 8.82 2.97 14.56; N6 5.31 4.95 14.75; N22 3.58 2.15 13.79; N23 7.04 2.16 13.79; C114 5.31 2.17 17.07; H115 5.82 1.21 17.15; H116 5.81 2.92 17.69; H117 4.29 2.04 17.42; H118 8.83 1.12 16.46; H119 8.83 1.76 16.86", "the saddle": "In2 5.37 2.77 14.78; In3 8.79 2.93 14.80; N6 5.32 4.93 14.76; N22 3.57 2.15 13.81; N23 7.09 2.15 13.71; C114 5.60 2.09 17.02; H115 5.89 1.08 17.29; H116 5.75 2.79 17.85; H117 4.51 2.02 16.88; H118 7.94 2.37 16.43; H119 6.94 2.32 16.49", "the path's end": "In2 5.33 2.83 14.54; In3 8.86 2.90 15.02; N6 5.30 4.95 14.76; N22 3.52 2.14 13.77; N23 7.14 2.16 13.80; C114 5.24 2.00 17.23; H115 5.20 1.12 16.59; H116 5.23 1.65 18.26; H117 4.38 2.66 17.10; H118 8.79 2.16 16.59; H119 6.18 2.55 17.10"}, "run_times": ["relaxations with the learned potential PET-MAD and D3(BJ) (117 atoms): 24 s on 8 vCPUs (AMD EPYC).", "search for the step's paths with the learned potential PET-MAD and D3(BJ), 2 runs (119 atoms): 1,466 to 1,912 s each on 16 vCPUs (AMD EPYC, Intel Xeon).", "r²SCAN+rVV10 relaxation in our DFT code, with the learned potential PET-MAD choosing the steps, 7 runs (114 to 119 atoms): 57 to 515 s each on 16 vCPUs (AMD EPYC, Intel Xeon).", "r²SCAN+rVV10 single point in our DFT code, with a search for lower electronic states, 10 runs (114 to 119 atoms): 131 to 510 s each on 16 vCPUs (AMD EPYC, Intel Xeon).", "r²SCAN+rVV10 relaxation of a molecule in our DFT code, with the learned potential PET-MAD choosing the steps, 2 runs (2 to 5 atoms): 15 to 22 s each on 8 vCPUs (AMD EPYC).", "r²SCAN+rVV10 single point of a molecule in our DFT code, with a search for lower electronic states, 2 runs (2 to 5 atoms): 18 to 24 s each on 8 vCPUs (AMD EPYC, AMD EPYC 9755).", "r²SCAN+rVV10 search for saddles and their ends in our DFT code, with the learned potential PET-MAD choosing the steps (119 atoms): 686 s on 16 vCPUs (AMD EPYC).", "search for the lowest product with the learned potential PET-MAD and D3(BJ), 2 runs (119 atoms): 131 to 218 s each on 16 vCPUs (AMD EPYC).", "rev-vdW-DF2 single point in our DFT code, with a search for lower electronic states, 3 runs (114 to 117 atoms): 239 to 1,015 s each on 16 vCPUs (AMD EPYC, Intel Xeon).", "RPBE single point in our DFT code, with a search for lower electronic states, 3 runs (114 to 117 atoms): 72 to 161 s each on 16 vCPUs (AMD EPYC, Intel Xeon).", "HSE06-D3(BJ) single point in our DFT code, with a search for lower electronic states, 2 runs (114 atoms): 31 s each on one H100.", "ωB97M-V single point in our DFT code, with a search for lower electronic states, 2 runs (114 atoms): 72 to 78 s each on one H100.", "rev-vdW-DF2 single point of a molecule in our DFT code, with a search for lower electronic states, 2 runs (2 to 5 atoms): 9 to 17 s each on 8 vCPUs (AMD EPYC, AMD EPYC 9755).", "RPBE single point of a molecule in our DFT code, with a search for lower electronic states, 2 runs (2 to 5 atoms): 6 s each on 8 vCPUs (AMD EPYC).", "HSE06-D3(BJ) single point of a molecule in our DFT code, with a search for lower electronic states, 2 runs (2 to 5 atoms): 9 to 47 s each on 8 vCPUs (AMD EPYC, Intel Xeon).", "HSE06-D3(BJ) single point in our DFT code, with a search for lower electronic states (117 atoms): 1,108 s on 16 vCPUs (AMD EPYC).", "rev-vdW-DF2 single points on 4 structures in our DFT code, with a search for lower electronic states (119 atoms): 753 s on 16 vCPUs (AMD EPYC).", "RPBE single points on 4 structures in our DFT code, with a search for lower electronic states (119 atoms): 430 s on 16 vCPUs (AMD EPYC).", "HSE06-D3(BJ) single points on 4 structures in our DFT code, with a search for lower electronic states (119 atoms): 3,740 s on 16 vCPUs (AMD EPYC).", "r²SCAN+rVV10 force constants by finite differences in our DFT code, 5 runs (114 to 119 atoms): 999 to 2,270 s each on 16 vCPUs (AMD EPYC, AMD EPYC 9755, Intel Xeon).", "r²SCAN+rVV10 force constants by finite differences in our DFT code, 2 runs (2 to 5 atoms): 22 to 137 s each on 8 vCPUs (AMD EPYC, AMD EPYC 9755)."]}